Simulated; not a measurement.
{"subject": "ZnO with Y on 6.25% of the Zn sites (2.6×10²¹ cm⁻³)", "series": ["Dopants on 6.25% of the Zn sites of ZnO (2.6×10²¹ cm⁻³)", "Y on Zn in ZnO"], "host": {"name": "ZnO", "space_group": "P6_3mc", "conventional_vectors_ang": {"a": [3.235, 0.0, 0.0], "b": [-1.618, 2.802, 0.0], "c": [0.0, 0.0, 5.212]}, "about": "Its lattice was relaxed beforehand in our DFT code, with r²SCAN.", "conduction_edge_at": "Γ", "valence_edge_at": "Γ"}, "cell": {"about": "One neutral dopant in a periodic cell with the undoped lattice, so the dopants form an ordered array, all of them substitutional, with no pairs, clusters or compensating defects. It doesn't show whether so much can be dissolved, or how much of it would be active in a real sample. In particular, one neutral dopant can't form a negative DX centre by taking another's electron.", "formula": "Zn15O16Y", "nearest_dopants_apart_ang": 6.5, "vectors_ang": [[6.471, 0.0, 0.0], [3.235, 5.604, 0.0], [0.0, 0.0, 10.423]]}, "structure": {"method": "r²SCAN in VASP 6.6.1 (our patched build), on a k-mesh of 4×4×4, shifted off Γ, with our own optimiser. PBEsol first relaxed 6 starts with no symmetry in a cell of 72 atoms: the dopant on its site, with its neighbours moved out or in, with a bond broken in either of two ways, and shaken. r²SCAN then relaxed the lowest few there, each with the symmetry that it nearly had, and the best once more with no symmetry and a bond stretched. The lowest, and up to three others that might be lower at this concentration, were then relaxed in this cell. A form with less symmetry is taken only if it's lower by about 0.03 eV. In r²SCAN, a dopant whose valence differs from the replaced atom's began with a moment, and unless one is given lost it, or was lower without it. A hybrid's own relaxation, which wasn't run, might trap a carrier that this leaves free.", "site": "Zn site, beside 4 O", "point_group": "3m", "keeps_the_site's_symmetry": true, "dopant's_move_ang": 0.05, "bonds_ang": ["O 2.106", "O 2.106", "O 2.106", "O 2.140"], "the_replaced_atom's_bonds_ang": ["O 1.971", "O 1.971", "O 1.971", "O 1.978"], "atoms_near_the_dopant_ang": ["Y 0.000 0.000 0.000", "O 0.000 1.997 -0.672", "O 1.729 -0.998 -0.672", "O -1.729 -0.998 -0.672", "O 0.000 0.000 2.140", "O 0.000 0.000 -3.081"]}, "lattice_strain": {"method": "r²SCAN in VASP 6.6.1 (our patched build): the doped cell's stress, less the undoped cell's and corrected for the plane waves' cutoff and the forces left on its atoms, over the host's stiffness. This is the strain that would free the cell, to first order, averaged over the dopant's orientations. It includes the free carriers' own effect. The bands below are at the undoped lattice, and the gap's further change is the undoped host's under this strain, in r²SCAN.", "known_error": "Against measured lattices, for 17 dopants in Si, Ge, diamond, GaAs, GaSb and two oxides, the median error in the strain over the dopants' density was 0.25 Å³, or 9%, with every sign right, which passed our check. In those oxides, Nb's in SrTiO₃ was 1% too large, and Sn's in In₂O₃ 37% too small. It has no layered host.", "mean_linear_strain_percent": 1.192, "by_axis_percent": {"across c": 1.463, "along c": 0.651}, "linear_strain_over_the_dopants'_density_ang3": 4.51, "gap's_further_change_eV": -0.043}, "bands": {"method": "Each method is a self-consistent run in VASP 6.6.1 (our patched build) on the structure above, with a Gaussian smearing of 0.08 eV and no spin–orbit coupling. Our own script unfolds its orbitals by projecting them on the host's Bloch states. A doped cell's band edge is where most of the weight of the host's edge state has gone, so the dopant's own states may lie in the gap beyond it. Where the dopant splits degenerate states, an edge or valley is the mean of those that fold onto one k-point of the cell. Changes are from the same cell with no dopant, and an edge's own shift is against the mean potential at the cores of the host's atoms beyond the dopant's neighbours. A share on an atom is that of the weight within all the atoms' spheres. Carriers count as free where over half of their orbital (or 35%, if that gives a whole number of them) lies on the host's few states nearest the edge, or nearly all on its nearest dozen, and the edge itself holds some. Two filled orbitals that share one such state evenly count as one. The plane waves reach 430 eV, with the PAW files O_GW, Y_sv and Zn_GW. The undoped host's Fermi surface for that many carriers comes from fine k-meshes of its primitive cell, in the same method, at 0 K, and gives the rigid bands' values. The unfolded band's shift and slope at one pair of k-points then give the values with the dopant, and those with the same carriers in a uniform background in its place. Those points lie away from the array's Bragg planes, on HSE06's surface for the nearest of 0.5, 1, 2 or 3 carriers in the cell. An ordered array also slows an orbital just by mixing in the host's states that it folds nearby, as a random alloy wouldn't. So the slope is divided by that which the same mixture of up to 14 of the nearest would have in the rigid bands. The Fermi level and the edges keep the array's repulsion between those states, except among nearly level ones, whose mean is taken. The optical mass is ne²/ε₀ωp², with ωp unscreened, so a measured plasma edge lies lower by about √ε∞. It has no enhancement by phonons. None of these functionals has the carriers' dynamical screening, which narrows a real doped crystal's gap, and only the hybrid has part of their exchange. The absorption edge is the lowest vertical transition that the carriers don't block, whether or not it's allowed, with no excitons or band tails. The band that holds no carriers is taken to shift as its edge does. The array folds host states near the conduction edge onto each other, and the dopant's self-consistent potential mixes them. The scattering potential is the root-mean-square matrix element between those that first become nearly level, about 1.05 eV from the edge and 0.60 Å⁻¹ apart, times the cell's volume. Where a second band is nearly level at the same wavevector, the mean includes the element with it too, which may be zero by symmetry. In the Born approximation the rate of scattering between them goes as its square. It isn't a mobility, and says nothing of scattering between other states. It's left out where the dopant mixes them strongly with further levels.", "known_error": "The masses missed our check against measured plasma energies: for 10 pairs of host and dopant, HSE06's median error was 32%, and the meta-GGAs' 19 to 34%. In HSE06, Mo in In₂O₃ got no mass, and counts as a miss. P in Ge was within 1%, Sn in In₂O₃ about 10% too light, C in GaAs 45% too heavy, and Nb in SrTiO₃ 65% too light. Two labs' masses for Al in ZnO themselves differ by a factor of 1.8. The rise of the absorption edge, or of the Fermi level over the valence edge, missed our check: for 10 donors in oxides and GaN, HSE06's was always above the measured one, by a median of 0.24 eV, or 82%, and the meta-GGAs' by 0.23 to 0.29 eV. It had the right order in 39 of the 41 pairs of one lab's samples that differ by over 0.05 eV. The gap's narrowing by carriers missed our check: for Si in β-Ga₂O₃ and Zn in GaAs, HSE06 gave only about 12% of that inferred from measurements, and the meta-GGAs about 5%. In our tests on F in ZnO and Al in Si, a cutoff of 620 eV with finer grids moved the meta-GGAs' change of gap, Fermi level and mass by at most 1%. For Al in 54 atoms of Si, a finer k-mesh moved HSE06's by 3%, 1% and under 1%. The array's shape matters. For 147 dopants in two shapes of cell, scaled to one concentration, r²SCAN's change of gap differed by a median of 0.012 eV (28% of it), and for one in ten by over 0.04 eV, or more than its own size. Between two shapes of cell, for 120 donors and acceptors in r²SCAN, the dopant's effect on the Fermi level differed by a median of 0.006 eV (2% of its depth), and for one in ten by over 0.04 eV (9%). Its effect on the mass differed by under 4% of the mass for nine in ten.", "HSE06, a screened hybrid": {"k_mesh": "3×3×3, through Γ", "spin": "It was run without spin.", "outcome": "Each dopant gives 1 free electron to the host's conduction band, or 2.6×10²¹ cm⁻³.", "undoped_gap_eV": 2.514, "gap_change_eV": -0.216, "conduction_edge": {"shift_eV": -0.235, "weight_kept_percent": 93, "on_the_dopant_percent": 3.9}, "valence_edge": {"shift_eV": -0.019, "weight_kept_percent": 78, "on_the_dopant_percent": 0.2, "split_between": [{"shift_eV": -0.611, "weight_percent": 7}, {"shift_eV": -0.019, "weight_percent": 77}]}, "free_electrons": {"with_the_dopant": {"fermi_level_above_the_conduction_edge_eV": 1.802, "fermi_level_above_the_valence_edge_eV": 4.101, "absorption_edge's_rise_eV": 1.822, "optical_mass_in_electron_masses": 0.531, "unscreened_plasma_energy_eV": 2.62}, "undoped_in_a_uniform_background": {"gap_change_eV": -0.273, "fermi_level_above_the_conduction_edge_eV": 1.854, "absorption_edge's_rise_eV": 1.816, "optical_mass_in_electron_masses": 0.53, "unscreened_plasma_energy_eV": 2.62}, "undoped_with_rigid_bands": {"fermi_level_above_the_conduction_edge_eV": 1.76, "absorption_edge's_rise_eV": 1.995, "optical_mass_in_electron_masses": 0.55, "optical_mass_by_axis": {"across c": 0.557, "along c": 0.537}, "unscreened_plasma_energy_eV": 2.57, "states_at_the_fermi_level_per_eV_cm3": 3.1e+21}}, "band_at_the_fermi_surface": {"slope_over_the_undoped_band's": 1.04, "with_only_the_seven_nearest_put_down_to_the_array": 1.03, "with_the_array's_own_slowing": 1.01, "weight_kept_percent": 93, "on_the_dopant_percent": 3.7, "mostly_in_its_shell": "s", "on_the_replaced_atom_when_undoped_percent": 2.7}, "scattering_potential_for_electrons_eV_ang3": 42.0}, "r²SCAN, a meta-GGA": {"k_mesh": "6×6×6, shifted off Γ", "spin": "It was run without spin.", "outcome": "Each dopant gives 1 free electron to the host's conduction band, or 2.6×10²¹ cm⁻³.", "undoped_gap_eV": 1.232, "gap_change_eV": 0.006, "conduction_edge": {"shift_eV": 0.01, "weight_kept_percent": 92, "on_the_dopant_percent": 3.8}, "valence_edge": {"shift_eV": 0.004, "weight_kept_percent": 77, "on_the_dopant_percent": 0.1, "split_between": [{"shift_eV": -0.582, "weight_percent": 8}, {"shift_eV": 0.004, "weight_percent": 76}]}, "free_electrons": {"with_the_dopant": {"fermi_level_above_the_conduction_edge_eV": 1.726, "fermi_level_above_the_valence_edge_eV": 2.965, "absorption_edge's_rise_eV": 1.957, "optical_mass_in_electron_masses": 0.583, "unscreened_plasma_energy_eV": 2.5}, "undoped_in_a_uniform_background": {"gap_change_eV": -0.057, "fermi_level_above_the_conduction_edge_eV": 1.785, "absorption_edge's_rise_eV": 1.954, "optical_mass_in_electron_masses": 0.583, "unscreened_plasma_energy_eV": 2.5}, "undoped_with_rigid_bands": {"fermi_level_above_the_conduction_edge_eV": 1.769, "absorption_edge's_rise_eV": 1.994, "optical_mass_in_electron_masses": 0.584, "optical_mass_by_axis": {"across c": 0.592, "along c": 0.57}, "unscreened_plasma_energy_eV": 2.5, "states_at_the_fermi_level_per_eV_cm3": 3.3e+21}, "rigid_bands'_change_with_spin_orbit_coupling": {"fermi_level's_depth_eV": 0.0, "optical_mass_percent": 0}}, "band_at_the_fermi_surface": {"slope_over_the_undoped_band's": 1.0, "with_only_the_seven_nearest_put_down_to_the_array": 1.0, "with_the_array's_own_slowing": 0.98, "weight_kept_percent": 93, "on_the_dopant_percent": 3.3, "mostly_in_its_shell": "s", "on_the_replaced_atom_when_undoped_percent": 2.6}, "scattering_potential_for_electrons_eV_ang3": 28.0}, "TASK, a meta-GGA made for band gaps": {"k_mesh": "6×6×6, shifted off Γ", "spin": "It was run without spin.", "outcome": "Each dopant gives 1 free electron to the host's conduction band, or 2.6×10²¹ cm⁻³.", "undoped_gap_eV": 2.068, "gap_change_eV": -0.084, "conduction_edge": {"shift_eV": -0.067, "weight_kept_percent": 92, "on_the_dopant_percent": 3.5}, "valence_edge": {"shift_eV": 0.017, "weight_kept_percent": 76, "on_the_dopant_percent": 0.1, "split_between": [{"shift_eV": -0.6, "weight_percent": 9}, {"shift_eV": 0.017, "weight_percent": 76}]}, "free_electrons": {"with_the_dopant": {"fermi_level_above_the_conduction_edge_eV": 1.684, "fermi_level_above_the_valence_edge_eV": 3.667, "absorption_edge's_rise_eV": 1.831, "optical_mass_in_electron_masses": 0.556, "unscreened_plasma_energy_eV": 2.56}, "undoped_in_a_uniform_background": {"gap_change_eV": -0.145, "fermi_level_above_the_conduction_edge_eV": 1.741, "absorption_edge's_rise_eV": 1.827, "optical_mass_in_electron_masses": 0.556, "unscreened_plasma_energy_eV": 2.56}, "undoped_with_rigid_bands": {"fermi_level_above_the_conduction_edge_eV": 1.711, "absorption_edge's_rise_eV": 1.943, "optical_mass_in_electron_masses": 0.559, "optical_mass_by_axis": {"across c": 0.567, "along c": 0.545}, "unscreened_plasma_energy_eV": 2.55, "states_at_the_fermi_level_per_eV_cm3": 3.2e+21}}, "band_at_the_fermi_surface": {"slope_over_the_undoped_band's": 1.01, "with_only_the_seven_nearest_put_down_to_the_array": 1.0, "with_the_array's_own_slowing": 0.98, "weight_kept_percent": 93, "on_the_dopant_percent": 3.1, "mostly_in_its_shell": "s", "on_the_replaced_atom_when_undoped_percent": 2.7}, "scattering_potential_for_electrons_eV_ang3": 38.0}, "LAK, a meta-GGA made for gaps and bonding": {"k_mesh": "6×6×6, shifted off Γ", "spin": "It was run without spin.", "outcome": "Each dopant gives 1 free electron to the host's conduction band, or 2.6×10²¹ cm⁻³.", "undoped_gap_eV": 1.464, "gap_change_eV": 0.027, "conduction_edge": {"shift_eV": 0.032, "weight_kept_percent": 92, "on_the_dopant_percent": 4.0}, "valence_edge": {"shift_eV": 0.005, "weight_kept_percent": 77, "on_the_dopant_percent": 0.1, "split_between": [{"shift_eV": -0.586, "weight_percent": 9}, {"shift_eV": 0.005, "weight_percent": 76}]}, "free_electrons": {"with_the_dopant": {"fermi_level_above_the_conduction_edge_eV": 1.69, "fermi_level_above_the_valence_edge_eV": 3.182, "absorption_edge's_rise_eV": 1.942, "optical_mass_in_electron_masses": 0.579, "unscreened_plasma_energy_eV": 2.51}, "undoped_in_a_uniform_background": {"gap_change_eV": -0.026, "fermi_level_above_the_conduction_edge_eV": 1.746, "absorption_edge's_rise_eV": 1.945, "optical_mass_in_electron_masses": 0.578, "unscreened_plasma_energy_eV": 2.51}, "undoped_with_rigid_bands": {"fermi_level_above_the_conduction_edge_eV": 1.737, "absorption_edge's_rise_eV": 1.962, "optical_mass_in_electron_masses": 0.579, "optical_mass_by_axis": {"across c": 0.585, "along c": 0.567}, "unscreened_plasma_energy_eV": 2.51, "states_at_the_fermi_level_per_eV_cm3": 3.3e+21}}, "band_at_the_fermi_surface": {"slope_over_the_undoped_band's": 1.0, "with_only_the_seven_nearest_put_down_to_the_array": 0.99, "with_the_array's_own_slowing": 0.98, "weight_kept_percent": 93, "on_the_dopant_percent": 3.6, "mostly_in_its_shell": "s", "on_the_replaced_atom_when_undoped_percent": 2.7}, "scattering_potential_for_electrons_eV_ang3": 30.0}, "agreement": "The methods agree on the number of free carriers. At the undoped lattice the gap narrows in HSE06 and TASK, and changes by no more than 0.01 eV in r²SCAN, and widens in LAK. Against the rigid bands', the optical mass changes by no more than 8% in HSE06, r²SCAN, TASK and LAK."}, "run_times": ["PBEsol relaxation of a doped cell in VASP, 6 runs (72 atoms): 455 to 1,132 s each on 8 vCPUs (AMD EPYC).", "r²SCAN relaxation of a doped cell in VASP, 2 runs (72 atoms): 2,248 to 3,368 s each on 32 vCPUs (Intel Xeon).", "r²SCAN relaxation of a doped cell in VASP (32 atoms): 373 s on 16 vCPUs (Intel Xeon).", "r²SCAN bands of the doped cell in VASP (32 atoms): 817 s on 16 vCPUs (AMD EPYC).", "r²SCAN stress of the doped cell in VASP (32 atoms): 989 s on 16 vCPUs (AMD EPYC).", "r²SCAN stress of the undoped cell in VASP (32 atoms): 1,227 s on 16 vCPUs (AMD EPYC).", "r²SCAN bands of the undoped cell in VASP (32 atoms): 494 s on 16 vCPUs (AMD EPYC).", "r²SCAN bands of the undoped cell with carriers in a uniform background in VASP (32 atoms): 445 s on 16 vCPUs (AMD EPYC).", "TASK bands of the doped cell in VASP (32 atoms): 513 s on 16 vCPUs (AMD EPYC).", "TASK bands of the undoped cell in VASP (32 atoms): 482 s on 16 vCPUs (AMD EPYC).", "TASK bands of the undoped cell with carriers in a uniform background in VASP (32 atoms): 405 s on 16 vCPUs (Intel Xeon).", "LAK bands of the doped cell in VASP (32 atoms): 535 s on 16 vCPUs (AMD EPYC).", "LAK bands of the undoped cell in VASP (32 atoms): 256 s on 16 vCPUs (AMD EPYC).", "LAK bands of the undoped cell with carriers in a uniform background in VASP (32 atoms): 278 s on 16 vCPUs (AMD EPYC).", "HSE06 bands of the doped cell in VASP (32 atoms): 3,812 s on 32 vCPUs (AMD EPYC).", "HSE06 bands of the undoped cell in VASP (32 atoms): 2,194 s on 32 vCPUs (Intel Xeon).", "HSE06 bands of the undoped cell with carriers in a uniform background in VASP (32 atoms): 1,983 s on 32 vCPUs (AMD EPYC)."]}